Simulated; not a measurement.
{"material": "KHgAs", "space_group": "P6_3/mmc (194)", "method": "Plane-wave PAW DFT in our DFT code, on a perfect, fully ordered crystal, which may really be disordered, or stable only at another pressure or temperature. The main method, r²SCAN, relaxed it at 0 K within its space group, and searched its primitive cell for a lower electronic or magnetic state. Its Fermi surface is in r²SCAN, PBEsol, LAK (the meta-GGA of Lebeda, Aschebrock and Kümmel), HSE06 and r²SCAN with spin–orbit coupling, all from that structure and any moments, with no further search. Spin–orbit coupling is left out unless it's named. The interpolated bands were cut into sheets at a row of energies, for a thermal mean at 295 K, and Chambers's formula was summed over the electrons' semiclassical orbits on them, without magnetic breakdown. Except in any section on phonons, the scattering isn't calculated. Every state is assumed to have either the same mean free path λ or the same relaxation time, whose size then cancels from the weak-field Hall coefficient. In r²SCAN, PBEsol, LAK and HSE06 the sheets are the program's coarser ones, since the run with the usual ones failed. The Hall tensors for assumed scattering in r²SCAN, PBEsol, LAK and HSE06, at 295 and 0 K, and any bands' parts of them, come instead from further runs, in which our own code summed the weak-field limit of Chambers's formula over the sheets' triangles, with no orbits. Those sheets were cut at the usual accuracy.", "definitions": "The Hall tensor R is that of E = (R B) × J, and is negative for electrons. Its mean is a third of its trace. The Hall density is 1/|eR|, from that mean, and counts the carriers only for a single round pocket. ρλ is the resistivity times an equal path, and its mean is that of the mean conductivity. The Hall mobility is the size of the mean R over the mean resistivity, so in an anisotropic metal it mixes directions. It's left out where the anisotropy is extreme, or puts it above the mobility for every choice of axes. The ballistic conductance is per area of the named plane. x lies along a, y in the plane of a and b, and z at right angles to both.", "tests": "Our tests, as shares of a Hall tensor's largest component (or of 0.5e-10 m³/C, if that is more), for assumed scattering: in the main method, finer meshes and sheets moved about 4,000 metals' tensors at 0 K by a median 0.3%, about one in 100 by over 10%, and the worst by 56%. Our own sum over the triangles stands in for the orbits where the usual sheets failed, where ρλ differs over tenfold between directions, or where the tensors at 0 and 295 K lie very far apart. In PBEsol, VASP with BoltzTraP2 repeated 131 cells of up to 8 atoms within a median 2.5% for equal paths and 5% for equal times, though a tenth were over about 20% off, and the worst 73%. The finer settings moved the mean transverse magnetoresistance at 100 T nm by a median 0.3% of itself and up to 20%, where it's over 0.001%. HSE06's k-mesh is twice as coarse as the others', and neither it nor the phonons' meshes were tested.", "lab_check": "Our Hall coefficients missed their lab check, which was fixed beforehand for equal paths. In 15 nonmagnetic compounds at room temperature, two of them silicides and none an aluminide, the main method's differed from the measured ones by a median 59%, with one sign wrong, and 5 of 14 elements' signs were wrong too. For equal times the compounds' differed by 57%, with no sign wrong. With the phonons' own scattering they differed by 39%, with no sign wrong, in the 14 that gave a value. Most of the measurements are of films or were read off figures, and three doubtful ones were left out. Other studies of three of our worst misses, which we looked for only afterwards, differ from those used by up to tenfold and lie nearer to ours, so these figures may overstate our errors up to twofold.", "doubts": ["Dispersion may matter to its structure, and was left out, so any weakly bound layers or chains may lie too far apart.", "Some of these results are doubtful; see the notes after them."], "with_the_phonons'_scattering": "Its phonons weren't calculated, so its stability is unchecked too.", "Hall_coefficient_at_295_K_for_assumed_scattering_1e-10_m3_C": {"r²SCAN": {"equal_mean_free_paths": {"field along a": 430.0, "field along c": -544.0, "mean": 105.0}, "equal_relaxation_times": {"field along a": -383.0, "field along c": -1240.0, "mean": -669.0}}, "PBEsol": {"equal_mean_free_paths": {"field along a": 282.0, "field along c": -338.0, "mean": 75.8}, "equal_relaxation_times": {"field along a": -258.0, "field along c": -830.0, "mean": -448.0}}, "LAK": {"equal_mean_free_paths": {"field along a": 467.0, "field along c": -602.0, "mean": 111.0}, "equal_relaxation_times": {"field along a": -417.0, "field along c": -1350.0, "mean": -730.0}}, "HSE06": {"equal_mean_free_paths": {"field along a": 677.0, "field along c": -947.0, "mean": 136.0}, "equal_relaxation_times": {"field along a": -552.0, "field along c": -1990.0, "mean": -1030.0}}}, "no_result": {"r²SCAN with spin–orbit coupling": "It has a gap, or at least no Fermi surface that could be resolved at 0 K."}, "its_mean_for_equal_paths": {"sign": "All 4 methods with a value have it positive, though they share that assumption.", "range_across_methods_1e-10_m3_C": 60.2, "as_percent_of_their_mean_size": 56.0, "equal_times_give_the_opposite_sign_in": ["r²SCAN", "PBEsol", "LAK", "HSE06"]}, "by_band_in_r²SCAN_for_equal_paths": {"about": "The bands near the Fermi level, upwards in energy, but for those with next to no part. Two that a screw axis sticks together on a face of the zone count as one.", "bands": [{"percent_of_the_conductivity": 47.8, "part_of_the_mean_Hall_coefficient_1e-10_m3_C": 731.0}, {"percent_of_the_conductivity": 52.2, "part_of_the_mean_Hall_coefficient_1e-10_m3_C": -626.0}]}, "magnetoresistance": {"about": "The rise of the resistivity in a field, in % and to no finer than 0.001, for equal paths. It depends only on the field times the path. A mean is over fields and currents along x, y and z. These values have no lab check.", "transverse_mean": {"r²SCAN": {"100 T nm": 7.7, "1000 T nm": 310.0}, "PBEsol": {"100 T nm": 6.6, "1000 T nm": 260.0}, "LAK": {"100 T nm": 8.0, "1000 T nm": 320.0}, "HSE06": {"100 T nm": 9.4, "1000 T nm": 380.0}}, "longitudinal_mean": {"r²SCAN": {"100 T nm": 1.2, "1000 T nm": 8.1}, "PBEsol": {"100 T nm": 1.2, "1000 T nm": 8.6}, "LAK": {"100 T nm": 1.3, "1000 T nm": 8.2}, "HSE06": {"100 T nm": 1.3, "1000 T nm": 7.8}}, "in_r²SCAN_at_100_T_nm": {"field along x": {"current along x": 1.6, "current along y": 3.7, "current along z": 8.0}, "field along y": {"current along x": 3.7, "current along y": 1.5, "current along z": 8.0}, "field along z": {"current along x": 11.0, "current along y": 11.0}}}, "Fermi_surface": {"r²SCAN": {"rho_lambda_1e-16_ohm_m2": {"along a": 311.0, "along c": 5500.0, "mean": 454.0}, "mean_speed_1e5_m_s": 4.88, "ballistic_conductance_1e15_S_m2": {"(0001)": 0.00365, "(10-10)": 0.0207, "(11-20)": 0.0207, "(10-11)": 0.0193}}, "PBEsol": {"rho_lambda_1e-16_ohm_m2": {"along a": 272.0, "along c": 4170.0, "mean": 395.0}, "mean_speed_1e5_m_s": 4.21, "ballistic_conductance_1e15_S_m2": {"(0001)": 0.00467, "(10-10)": 0.0237, "(11-20)": 0.0238, "(10-11)": 0.0221}}, "LAK": {"rho_lambda_1e-16_ohm_m2": {"along a": 320.0, "along c": 5590.0, "mean": 467.0}, "mean_speed_1e5_m_s": 5.16, "ballistic_conductance_1e15_S_m2": {"(0001)": 0.00353, "(10-10)": 0.0201, "(11-20)": 0.0201, "(10-11)": 0.0188}}, "HSE06": {"rho_lambda_1e-16_ohm_m2": {"along a": 373.0, "along c": 7110.0, "mean": 545.0}, "mean_speed_1e5_m_s": 6.44, "ballistic_conductance_1e15_S_m2": {"(0001)": 0.00273, "(10-10)": 0.0173, "(11-20)": 0.0173, "(10-11)": 0.0161}}}, "at_0_K": {"Hall_coefficient_1e-10_m3_C": {"r²SCAN": {"equal_mean_free_paths": {"field along a": 612.0, "field along c": -501.0, "mean": 241.0}, "equal_relaxation_times": {"field along a": -532.0, "field along c": -1570.0, "mean": -878.0}}, "PBEsol": {"equal_mean_free_paths": {"field along a": 395.0, "field along c": -313.0, "mean": 159.0}, "equal_relaxation_times": {"field along a": -343.0, "field along c": -1020.0, "mean": -569.0}}, "LAK": {"equal_mean_free_paths": {"field along a": 661.0, "field along c": -555.0, "mean": 255.0}, "equal_relaxation_times": {"field along a": -575.0, "field along c": -1700.0, "mean": -951.0}}, "HSE06": {"equal_mean_free_paths": {"field along a": 961.0, "field along c": -887.0, "mean": 345.0}, "equal_relaxation_times": {"field along a": -785.0, "field along c": -2540.0, "mean": -1370.0}}, "r²SCAN with spin–orbit coupling": "It has a gap, or at least no Fermi surface that could be resolved at 0 K."}, "largest_change_of_a_component_with_finer_meshes_and_sheets_in_r²SCAN": {"equal_mean_free_paths": {"1e-10_m3_C": 1.1, "percent_of_the_largest_component": 0.2}, "equal_relaxation_times": {"1e-10_m3_C": 4.3, "percent_of_the_largest_component": 0.3}}}, "copper_calculated_likewise": {"Hall_coefficient_at_295_K_1e-10_m3_C": {"with_the_phonons'_scattering": {"r²SCAN": -0.399, "PBEsol": -0.389, "RPBE": -0.477}, "equal_mean_free_paths": {"r²SCAN": -0.357, "PBEsol": -0.358, "LAK": -0.35, "HSE06": -0.375}, "equal_relaxation_times": {"r²SCAN": -0.452, "PBEsol": -0.453, "LAK": -0.444, "HSE06": -0.472}}, "transverse_magnetoresistance_at_100_T_nm_percent": {"r²SCAN": 0.027, "PBEsol": 0.027, "LAK": 0.027, "HSE06": 0.028}}, "structure_in_r²SCAN": {"conventional_cell": {"lengths_A": [4.5564, 4.5564, 9.961], "angles_deg": [90.0, 90.0, 120.0]}, "primitive_vectors_A": [[4.5564, 0.0, 0.0], [-2.2782, 3.9459, 0.0], [0.0, 0.0, 9.961]], "fractional_sites": [["K", 0.0, 0.0, 0.0], ["K", 0.0, 0.0, 0.5], ["Hg", 0.3333, 0.6667, 0.25], ["Hg", 0.6667, 0.3333, 0.75], ["As", 0.3333, 0.6667, 0.75], ["As", 0.6667, 0.3333, 0.25]]}, "notes_on_the_results": {"doubts": ["In r²SCAN, PBEsol, LAK and HSE06 its Fermi surface is small, so a slight shift of its bands or slight doping could change these values greatly.", "It has a gap, or nearly one, in r²SCAN with spin–orbit coupling, so it may be no metal.", "The mean Hall coefficient's sign depends on the scattering: r²SCAN's for equal paths is the opposite of that for equal times, and so may be wrong.", "In r²SCAN its bands' parts of the mean Hall coefficient for equal paths nearly cancel, so unequal scattering could change even its sign.", "In r²SCAN its ρλ differs 18-fold between directions, so a polycrystal's Hall coefficient can lie far from this mean."]}, "run_times": ["r²SCAN relaxation of the crystal, with a search for lower electronic states, in our DFT code (6 atoms): 28 s on 32 vCPUs (AMD EPYC).", "r²SCAN Fermi sheets at 295 K, with their orbits in a magnetic field, in our DFT code, in which at least one calculation stopped for want of memory: 47 s on 16 vCPUs (Intel Xeon).", "r²SCAN Fermi sheets at 295 K, with their orbits in a magnetic field, in our DFT code (6 atoms): 56 s on 16 vCPUs (Intel Xeon).", "r²SCAN Fermi sheets at 0 K, with their orbits in a magnetic field, in our DFT code, 2 runs (6 atoms): 19 to 38 s each on 16 vCPUs (AMD EPYC, Intel Xeon).", "PBEsol Fermi sheets at 295 K, with their orbits in a magnetic field, in our DFT code, in which at least one calculation stopped for want of memory: 92 s on 16 vCPUs (Intel Xeon).", "PBEsol Fermi sheets at 295 K, with their orbits in a magnetic field, in our DFT code (6 atoms): 49 s on 16 vCPUs (Intel Xeon).", "PBEsol Fermi sheets at 0 K, with their orbits in a magnetic field, in our DFT code (6 atoms): 13 s on 16 vCPUs (AMD EPYC).", "LAK Fermi sheets at 295 K, with their orbits in a magnetic field, in our DFT code, in which at least one calculation stopped for want of memory: 43 s on 16 vCPUs (Intel Xeon).", "LAK Fermi sheets at 295 K, with their orbits in a magnetic field, in our DFT code (6 atoms): 32 s on 16 vCPUs (AMD EPYC).", "LAK Fermi sheets at 0 K, with their orbits in a magnetic field, in our DFT code (6 atoms): 21 s on 16 vCPUs (AMD EPYC).", "HSE06 Fermi sheets at 295 K, with their orbits in a magnetic field, in our DFT code, in which at least one calculation stopped for want of memory: 56 s on 16 vCPUs (Intel Xeon).", "HSE06 Fermi sheets at 295 K, with their orbits in a magnetic field, in our DFT code (6 atoms): 66 s on 16 vCPUs (Intel Xeon).", "HSE06 Fermi sheets at 0 K, with their orbits in a magnetic field, in our DFT code (6 atoms): 27 s on 16 vCPUs (AMD EPYC).", "r²SCAN with spin–orbit coupling Fermi sheets at 295 K, with their orbits in a magnetic field, in our DFT code (6 atoms): 76 s on 16 vCPUs (Intel Xeon).", "r²SCAN with spin–orbit coupling Fermi sheets at 0 K, with their orbits in a magnetic field, in our DFT code (6 atoms): 58 s on 16 vCPUs (Intel Xeon).", "r²SCAN Fermi sheets at 295 K, for the sum over their triangles, in our DFT code (6 atoms): 650 s on 16 vCPUs (Intel Xeon).", "PBEsol Fermi sheets at 295 K, for the sum over their triangles, in our DFT code (6 atoms): 596 s on 16 vCPUs (Intel Xeon).", "LAK Fermi sheets at 295 K, for the sum over their triangles, in our DFT code (6 atoms): 364 s on 16 vCPUs (AMD EPYC 9755).", "HSE06 Fermi sheets at 295 K, for the sum over their triangles, in our DFT code, in which at least one calculation stopped for want of memory: 70 s on 16 vCPUs (Intel Xeon).", "HSE06 Fermi sheets at 295 K, for the sum over their triangles, in our DFT code (6 atoms): 530 s on 32 vCPUs (Intel Xeon).", "r²SCAN Fermi sheets at 0 K, for the sum over their triangles, in our DFT code (6 atoms): 22 s on 16 vCPUs (AMD EPYC)."]}